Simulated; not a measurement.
{"formula": "La2PdGe2", "space_group": "C2/m", "property": "relaxed structure and formation energy", "method": {"name": "r²SCAN", "program": "dft", "known_error": "On alloys and other crystals with few anions or none in our tests, it missed measured formation enthalpies by 0.05 eV per atom and volumes by 1.5% on average. Its competing phases and elements may have used any of our builds. Put on one zero, their energies agreed within 0.13 meV per atom in nine of ten, but about one magnetic run in fifty ended in another state."}, "notes": ["The hull is built from a list of measured and predicted phases of these elements, in the same method. Most of those were relaxed by a learned potential and then loosely by DFT, which in a few left the potential's cell as it was.", "In our tests the cohesive energies of 22 transition metals missed by 0.4 eV per atom on average, and a compound carries its elements' errors in proportion.", "The states at the Fermi level are averaged over about 0.1 eV.", "A label such as La1 counts that element's sites, in the structure's order.", "The formation energy is relative to double hcp La, fcc Pd (ferromagnetic in r²SCAN, unlike the real metal; the moments lower that metal by about 10 meV per Pd atom) and diamond Ge.", "Our list of phases has no other structure of this formula, so none was compared."], "values": {"formation_energy_eV_per_atom": -0.994, "energy_above_hull_meV_per_atom": 5, "cohesive_energy_eV_per_atom": 4.94, "band_gap_eV": 0.0, "states_at_fermi_level_per_eV_per_atom": 0.39, "unenhanced_sommerfeld_coefficient_mJ_per_K2_per_mol_of_atoms": 0.92, "density_g_per_cm3": 7.09, "volume_Å3_per_atom": 24.79, "magnetic_order": "none", "dimensions_of_bonding": 3, "is_polar": false, "nearest_neighbours_Å": {"Ge–Ge": 2.49, "Pd–Ge": 2.58, "La–Ge": 3.04, "La–Pd": 3.12}, "neighbours": {"La1": "6 Ge at 3.04 to 3.23 Å, 2 Pd at 3.12 Å and 4 La (1 at 3.81, 1 at 3.89 and 2 at 3.92 Å)", "La2": "4 Pd (2 at 3.21 and 2 at 3.31 Å), 7 Ge at 3.26 to 3.38 Å and 1 La at 3.89 Å", "Pd": "3 Ge (2 at 2.58 and 1 at 2.65 Å) and 6 La (2 at 3.12, 2 at 3.21 and 2 at 3.31 Å)", "Ge1": "1 Ge at 2.49 Å, 2 Pd at 2.58 Å and 6 La at 3.04 to 3.32 Å", "Ge2": "1 Pd at 2.65 Å, 1 Ge at 2.69 Å (Pd–Ge–Ge 106°) and 7 La at 3.20 to 3.38 Å"}, "lowest_mixture_of_other_formulas": [{"formula": "La3Pd2Ge3", "space_group": "Cmcm", "share_of_atoms": 0.711, "formation_energy_eV_per_atom": -1.009, "structure_is_from": "Alexandria"}, {"formula": "La4Ge3", "space_group": "I-43d", "share_of_atoms": 0.156, "formation_energy_eV_per_atom": -0.974, "structure_is_by_analogy": true}, {"formula": "La2PdGe3", "space_group": "Fmmm", "share_of_atoms": 0.133, "formation_energy_eV_per_atom": -0.979, "structure_is_from": "Alexandria"}], "energy_above_that_mixture_meV_per_atom": 5}, "structure": {"cell": {"a": 11.152, "b": 4.422, "c": 11.366, "beta": 117.81}, "sites": [["La", "4i", 0.0905, 0, 0.3934], ["La", "4i", 0.2948, 0, 0.8565], ["Pd", "4i", 0.4305, 0, 0.1854], ["Ge", "4i", 0.0304, 0, 0.9078], ["Ge", "4i", 0.3787, 0, 0.3903]], "relaxed_in": "r²SCAN", "before_relaxation": {"source": "a calculated one from the Alexandria database", "space_group": "C2/m", "cell": {"a": 11.151, "b": 4.442, "c": 11.393, "beta": 118.27}, "sites": [["La", "4i", 0.0897, 0, 0.3942], ["La", "4i", 0.2958, 0, 0.8548], ["Pd", "4i", 0.4271, 0, 0.1835], ["Ge", "4i", 0.0303, 0, 0.9073], ["Ge", "4i", 0.3757, 0, 0.389]]}}, "notes_on_the_results": {"notes": ["DFT reaches this structure both by itself and after a learned potential has taken the relaxation's first steps. No distortion of lower symmetry was looked for, except any that an order of spins or orbitals brings, so the crystal may be unstable against one.", "No lower state came from starting with parallel or opposed spins."]}, "run_times": {"relaxation_and_ground_state": ["The learned potential PET-MAD, first guess at the structure, which DFT may not use (10 atoms): 10 s on 4 vCPUs (AMD EPYC).", "r²SCAN single point, 5 runs (10 atoms): from 9 s (128 k-points, light settings) to 25 s (40 k-points, spin-polarised) on 4 vCPUs (AMD EPYC), summing to 87 s.", "r²SCAN single point, 9 runs: from 8 s (10 atoms, 128 k-points, spin-polarised, light settings) to 40 s (20 atoms, 64 k-points, spin-polarised, light settings) on 16 vCPUs, summing to 3.0 min.", "r²SCAN relaxation, 2 runs (10 atoms): 9 s (64 k-points, 4 steps) and 31 s (196 k-points, 10 steps) on 16 vCPUs (AMD EPYC).", "r²SCAN single point with band energies (10 atoms, 240 k-points, bands at 278 k-points): 28 s on 16 vCPUs (AMD EPYC).", "Together these used 72 vCPU-minutes."]}}